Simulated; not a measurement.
{"formula": "GaSBr", "space_group": "Pca2_1", "property": "spin–orbit splittings at the band edges", "method": {"name": "r²SCAN with spin–orbit coupling", "program": "dft", "known_error": "In our tests on 11 semiconductors with no atom heavier than tellurium, r²SCAN's split-off energies were typically 5% under the measured ones (in Carrier and Wei, arXiv:cond-mat/0403409), while its gaps are usually too narrow, and its spin splittings have had only one test against measurement (Sakano et al., arXiv:1205.3005)."}, "notes": ["The bands, and so the gap, were made self-consistent with spin–orbit coupling, with no atom moved.", "Coordinates of k are in the reciprocal axes of the conventional cell.", "The remaining notes are on the crystal's structure and ground state.", "The gap in r²SCAN+rVV10 is typically 20 to 30% too narrow, by our tests."], "caution": "The crystal's structure or ground state is in some doubt; see the notes after the results.", "values": {"r²SCAN_gap_without_the_coupling_eV": 3.2, "r²SCAN_gap_with_the_coupling_eV": 3.09, "valence_top_at": "near k = (0.23, 0.5, 0)", "conduction_bottom_at": "Γ", "valence_spin_splitting_meV": 240, "conduction_spin_splitting_meV": 0, "conduction_spin_splitting_coefficient_α_eV_Å": 0.06}, "structure": {"cell": {"a": 6.395, "b": 8.06, "c": 6.055}, "sites": [["Ga", "4a", 0.0835, 0.1201, 0], ["S", "4a", 0.0728, 0.1215, 0.3828], ["Br", "4a", 0.06, 0.6388, 0.3763]], "relaxed_in": "r²SCAN+rVV10", "starting_structure": "a calculated one, made by putting other elements into a structure from the Materials Project or the Crystallography Open Database and relaxing it with the learned potential PET-OMat"}, "ground_state": {"method": "r²SCAN+rVV10", "program": "dft", "energy_above_hull_meV_per_atom": 0, "magnetic_order": "none"}, "notes_on_the_results": {"notes": ["Without the coupling, neither edge is a threefold level that lies clear of the other bands, so no split-off energy is given.", "Spins at the valence edge: the band's two branches lie 236 meV apart, with their spins along [0 1 0]. The edge is a valley away from the k-points at which time reversal makes them meet, so it has no linear coefficient. Of such points the band comes nearest to the edge at Γ, 4.1 meV lower, near which its branches part by 2αk, with α of 0.21 eV Å along [1 0 0] and next to nothing across it.", "Spins at the conduction edge: the band's two branches lie within 1 meV of each other. Near Γ they part by 2αk, with a linear coefficient α of 0.06 eV Å along [0 1 0], under 0.05 along [1 0 0], and next to nothing at right angles to both. The spins circle round the point at right angles to k, in Rashba's pattern. Their component along any one axis makes up at most 67% of their squared length, with each direction of k weighted by its splitting squared. Rashba's pattern makes up 97% of the spins' squared length, with the same weights.", "The remaining notes are on the crystal's structure and ground state.", "The crystal's relaxation moved far from the starting structure."]}, "run_times": {"this_property": ["r²SCAN single point, 2 runs (12 atoms): 13 s (36 k-points) and 29 s (120 k-points) on 4 vCPUs (Intel Xeon).", "r²SCAN single point with band energies, 2 runs (12 atoms, 36 k-points): 23 s (bands at 11 k-points) and 34 s (bands at 55 k-points) on 4 vCPUs (Intel Xeon).", "r²SCAN+SOC single point with band energies (12 atoms, 36 k-points, with a search for the band edges over many further k-points): 38 s on 16 vCPUs (Intel Xeon).", "Together these used 17 vCPU-minutes."]}}